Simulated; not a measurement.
{"formula": "V4Ru5Ge", "space_group": "P4/mmm", "property": "Mössbauer parameters", "of": {"nucleus": "99Ru"}, "method": {"name": "r²SCAN", "program": "dft", "known_error": "In our tests its isomer shifts missed 11 measured ones by 0.06 mm/s on average, of a range of 1.9."}, "notes": ["The parameters are for atoms at rest. Velocities are for the γ ray of 89.4 keV. The coupling is eQVzz, for the excited level's tabulated quadrupole moment Q of +231 mb (Stone, IAEA, INDC(NDS)-0833, 2021). A site's number counts its element's sites in the structure's order.", "The hyperfine field rests on the calculated magnetic order, leaves out its orbital and dipolar parts, which can be as large, and isn't given as a value. In our tests on two oxides, with parallel spins, it was 0.9 and 2.9 times the measured one.", "The isomer shift is against Ru metal, from the density at the nucleus by a straight line that is fitted to the measured shifts of 11 sites. Four of those are complex ions, which we calculated in salts of our own choice. We haven't compared this nucleus's calculated couplings with measured ones.", "The gradients are those of the magnetic state, whose order, uneven filling of the orbitals or slight distortion can give a site a gradient or an asymmetry that the structure's symmetry forbids.", "The remaining notes are on the crystal's structure and ground state.", "r²SCAN can give a metal moments that are too large, or that the real one lacks, and can choose the wrong order."], "caution": "The crystal's structure or ground state is in some doubt; see the notes after the results.", "values": {"sites": {"Ru1": {"isomer_shift_mm_per_s": 0.07, "quadrupole_coupling_mm_per_s": -0.07, "Vzz_1e21_V_per_m2": -0.91, "asymmetry": 0, "Vzz_axis": "along c", "contact_hyperfine_field_T": null}, "Ru2": {"isomer_shift_mm_per_s": 0.07, "quadrupole_coupling_mm_per_s": 0.03, "Vzz_1e21_V_per_m2": 0.38, "asymmetry": 0, "Vzz_axis": "along c", "contact_hyperfine_field_T": null}, "Ru3": {"isomer_shift_mm_per_s": -0.31, "quadrupole_coupling_mm_per_s": -0.22, "Vzz_1e21_V_per_m2": -2.88, "asymmetry": 0, "Vzz_axis": "along c", "contact_hyperfine_field_T": null}}, "mean_isomer_shift_mm_per_s": -0.08}, "structure": {"cell": {"a": 2.998, "c": 14.968}, "sites": [["V", "2g", 0, 0, 0.0997], ["V", "2g", 0, 0, 0.2995], ["Ru", "1c", 0.5, 0.5, 0], ["Ru", "2h", 0.5, 0.5, 0.1981], ["Ru", "2h", 0.5, 0.5, 0.4017], ["Ge", "1b", 0, 0, 0.5]], "relaxed_in": "r²SCAN", "starting_structure": "a calculated one from the Alexandria database"}, "ground_state": {"method": "r²SCAN", "program": "dft", "energy_above_hull_meV_per_atom": 59, "magnetic_order": "ferromagnetic", "kind_of_order_is_decided_in_this_method": false}, "notes_on_the_results": {"notes": ["At Ru1 the calculation gives a contact hyperfine field of −3.4 T, counted as positive along the crystal's net spin moment.", "At Ru2 the calculation gives a contact hyperfine field of −5.8 T, counted as positive along the crystal's net spin moment.", "At Ru3 the calculation gives a contact hyperfine field of +2.3 T, counted as positive along the crystal's net spin moment.", "By Löwdin's projections, Ru1's d orbitals hold 7.35 electrons, and dxy + dx²−y² − (dxz + dyz)/2 − dz² is −0.01, with z along the axis of Vzz; Ru2's d orbitals hold 7.35 electrons, and dxy + dx²−y² − (dxz + dyz)/2 − dz² is +0.01, with z along the axis of Vzz; Ru3's d orbitals hold 7.48 electrons, and dxy + dx²−y² − (dxz + dyz)/2 − dz² is −0.02, with z along the axis of Vzz. These counts move charge from anions to cations, so they compare only between sites with like neighbours, and to about 0.03 electron. A positive imbalance makes Vzz more positive, but uneven p orbitals, which aren't counted, often outweigh it.", "The remaining notes are on the crystal's structure and ground state.", "The magnetic order is undecided, since the lowest states are too close to rank with confidence."]}, "run_times": {"this_property": ["r²SCAN single point with electric field gradients, 2 runs (10 atoms, spin-polarised): 47 s (1,350 k-points) and 80 s (2,888 k-points) on 16 vCPUs (AMD EPYC).", "r²SCAN single point (10 atoms, 1,024 k-points, spin-polarised): 47 s on 16 vCPUs (AMD EPYC).", "Together these used 46 vCPU-minutes."]}}